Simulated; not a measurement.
{"formula": "LiV3O8", "space_group": "P2_1/m", "property": "a first look at the phonon spectrum and its stability", "method": {"name": "harmonic phonons in a learned potential, starting from the crystal as relaxed in r²SCAN", "program": "the learned potential PET-OMat", "settings": {"potential": "PET-OMat"}, "run_in": "PET-OMat", "by_quantity": ["highest phonon at Γ without LO–TO splitting: PET-OMat, harmonic, on a structure that the potential relaxed and DFT didn't"], "in_general": "The potential, and not DFT, relaxes the crystal. Force constants come from moving each atom in a supercell. A potential has no electric fields or spins, so the LO–TO splitting is missing. In PET-MAD, 14 of 217 non-magnetic crystals known at room temperature have imaginary modes, and nine in ten of the stable ones' entropies lie within 8% of measured ones (CRC Handbook; Robie and Hemingway, 1995). The potential gives the forces, and no DFT is run. Our own scripts relax the crystal, and find the force constants and frequencies at the calculated wavevectors. phonopy interpolates, and the scripts sum over its modes."}, "notes": ["Dispersion: every mode's frequency in cm⁻¹ along three lines from Γ, in the reciprocal axes of the conventional cell, up to the wave that doubles the primitive cell. A point with * is interpolated. On a superlattice under 10 Å across, a low mode with * can be off by half or more, as one was in HfVGe."], "caution": "Some of these results are doubtful; see the notes after them.", "values": {"has_no_imaginary_phonon_by_a_learned_potential": false, "lowest_optical_phonon_at_Γ_(negative_if_imaginary)_by_a_learned_potential_in_cm⁻¹": -98, "highest_phonon_at_Γ_without_the_LO_shift_by_a_learned_potential_in_cm⁻¹": 1008, "lowest_phonon_among_the_waves_that_double_the_cell_(negative_if_imaginary)_by_a_learned_potential_in_cm⁻¹": -100, "most_imaginary_phonon_(negative_or_0_if_there_is_none)_by_a_learned_potential_in_cm⁻¹": -100, "top_of_the_phonon_spectrum_by_a_learned_potential_in_cm⁻¹": 1009, "mean_phonon_frequency_by_a_learned_potential_in_cm⁻¹": null, "ratio_of_the_lowest_phonon_gap's_upper_edge_to_its_lower_(1_if_there_is_no_gap)_by_a_learned_potential": null, "zero-point_energy_by_a_learned_potential_in_meV_per_atom": null, "vibrational_entropy_at_298_K_by_a_learned_potential_in_J/(K·mol_of_atoms)": null, "harmonic_heat_capacity_at_298_K_by_a_learned_potential_in_J/(K·mol_of_atoms)": null}, "structure": {"cell": {"a": 6.687, "b": 3.547, "c": 11.736, "beta": 104.67}, "sites": [["Li", "2e", 0.1839, 0.25, 0.1818], ["V", "2e", 0.6964, 0.25, 0.0381], ["V", "2e", 0.7304, 0.25, 0.3069], ["V", "2e", 0.8691, 0.25, 0.5808], ["O", "2e", 0.0527, 0.25, 0.4286], ["O", "2e", 0.1809, 0.25, 0.6758], ["O", "2e", 0.3928, 0.25, 0.9589], ["O", "2e", 0.5043, 0.25, 0.22], ["O", "2e", 0.6695, 0.25, 0.4506], ["O", "2e", 0.7628, 0.25, 0.6884], ["O", "2e", 0.8224, 0.25, 0.938], ["O", "2e", 0.8738, 0.25, 0.1731]], "relaxed_in": "r²SCAN", "starting_structure": "a calculated one from the Materials Project"}, "notes_on_the_results": {"notes": ["Harmonic phonons in the learned potential PET-OMat, which learned PBE, from moving each atom in a supercell at least 7 Å across. The potential itself relaxed the crystal, to 11.90 Å³ per atom, and every value here is for that structure, which DFT didn't relax. The potential has no electric fields, so a polar insulator's LO–TO splitting is missing, and the top of its spectrum may be too low. PET-OMat learned the oxides and fluorides of V with a Hubbard U.", "Stability: there are imaginary modes at 8 of the 8 wavevectors that were calculated. The lowest mode is 100i cm⁻¹ at q = (1/2, 0, 1/2). It has 93% of its kinetic energy on Li, and moves the atoms mostly along b. Li moves furthest. So in this potential the crystal would distort at 0 K. A potential can invent such a mode, and only DFT can settle it. Here q is in the reciprocal axes of the conventional cell.", "At Γ the optical modes are at 98i, 97i, 68, 75, 76, 89, 103, 124, 130, 136, 143, 149, 150, 166, 188, 204, 207, 212, 212, 217, 226, 230, 244, 246, 248, 249, 252, 254, 259, 263, 264, 273, 290, 292, 295, 302, 303, 303, 309, 310, 331, 358, 370, 414, 425, 444, 446, 463, 476, 487, 497, 498, 510, 542, 572, 601, 619, 647, 690, 692, 705, 757, 806, 941, 947, 958, 969, 1003 and 1008 cm⁻¹. The whole spectrum's top is 1009 cm⁻¹.", "On the zone's boundary, where a wave doubles the cell, the lowest mode at each point is 100i cm⁻¹ at q = (1/2, 0, 1/2), 100i cm⁻¹ at q = (1/2, 0, 0), 98i cm⁻¹ at q = (0, 0, 1/2), 49i cm⁻¹ at q = (1/2, 1/2, 1/2), 44i cm⁻¹ at q = (1/2, 1/2, 0), 11i cm⁻¹ at q = (0, 1/2, 1/2) and 8i cm⁻¹ at q = (0, 1/2, 0).", "The following don't count as values, since they need every mode to be real. With every imaginary mode, which is 2.4% of all, taken as a real one of the same size, the sums over the zone give a mean frequency of 382 cm⁻¹, a zero-point energy of 71.0 meV per atom, and at 298 K an entropy of 20.0 and a heat capacity of 18.6 J/(K·mol of atoms). The lowest gap in the spectrum runs from 806 to 934 cm⁻¹.", "Along (ζ, 0, 0), ζ = 0: 98i, 97i, 0 (×3), 68, 75, 76, 89, 103, 124, 130, 136, 143, 149, 150, 166, 188, 204, 207, 212, 212, 217, 226, 230, 244, 246, 248, 249, 252, 254, 259, 263, 264, 273, 290, 292, 295, 302, 303, 303, 309, 310, 331, 358, 370, 414, 425, 444, 446, 462, 476, 487, 497, 498, 510, 542, 572, 601, 619, 647, 690, 692, 705, 757, 806, 941, 947, 958, 969, 1003, 1008; ζ = 1/4*: 99i, 97i, 34, 40, 48, 64, 76, 93, 96, 97, 120, 122, 139, 141, 145, 154, 159, 181, 200, 207, 212, 215, 221, 223, 227, 237, 242, 246, 254, 255, 258, 261, 262, 272, 276, 288, 289, 293, 301, 302, 304, 306, 327, 332, 361, 377, 410, 426, 442, 448, 463, 464, 486, 498, 501, 514, 549, 581, 598, 619, 647, 697, 701, 705, 750, 798, 944, 946, 965, 976, 1001, 1005; ζ = 1/2: 100i, 98i, 53, 62, 68, 68, 75, 95, 104, 107, 113, 117, 136, 142, 146, 151, 155, 173, 194, 205, 210, 220, 220, 223, 225, 236, 240, 247, 253, 253, 261, 263, 269, 270, 278, 282, 289, 289, 302 (×2), 304, 306, 323, 336, 373, 380, 405, 427, 443, 450, 459, 463, 485, 499, 502, 519, 558, 587, 597, 619, 647, 701, 704, 721, 740, 784, 947, 948, 969, 992, 993, 1003.", "Along (0, ζ, 0), ζ = 0: as above; ζ = 1/4*: 48i, 48i, 51, 76, 83, 95, 97, 114, 123, 139, 144, 156, 158, 159, 176, 186, 194, 194, 201, 202, 210, 211, 221, 232, 233, 240, 241, 252, 252, 273, 286, 291, 296, 301, 304, 310, 319, 332, 340, 350, 350, 356, 367, 369, 370, 376, 402, 408, 410, 427, 452, 455, 464, 499, 521, 537, 579, 593, 612, 633, 666, 725, 730, 751, 760, 789, 935, 943, 954, 962, 989, 991; ζ = 1/2: 8i (×2), 65 (×2), 105 (×2), 121 (×2), 152 (×2), 155 (×2), 155 (×2), 178 (×2), 194 (×2), 203 (×2), 212 (×2), 221 (×2), 233 (×2), 245 (×2), 255 (×2), 289 (×2), 305 (×2), 334 (×2), 341 (×2), 370 (×2), 385 (×2), 393 (×2), 408 (×2), 431 (×2), 437 (×2), 464 (×2), 474 (×2), 481 (×2), 594 (×2), 663 (×2), 751 (×2), 769 (×2), 791 (×2), 935 (×2), 960 (×2), 970 (×2).", "Along (0, 0, ζ), ζ = 0: as above; ζ = 1/4*: 98i, 97i, 19, 25, 47, 55, 68, 88, 92, 104, 124, 125, 133, 143, 152, 165, 166, 188, 206, 209, 211, 212, 223, 228, 230, 243, 244, 247, 251, 251, 254, 262, 269, 269, 272, 288, 289, 295, 301, 304, 305, 308, 326, 333, 362, 372, 412, 426, 446, 447, 463, 471, 486, 495, 498, 511, 547, 570, 599, 619, 647, 690, 705, 708, 754, 804, 943, 948, 956, 969, 1002, 1007; ζ = 11/24*: 98i, 97i, 34, 41, 42, 56, 77, 93, 94, 98, 114, 124, 132, 144, 154, 166, 167, 186, 206, 210, 213, 214, 225, 227, 233, 243, 244, 247, 247, 251, 254, 267, 269, 272, 283, 287, 287, 292, 300, 305, 307, 309, 327, 342, 368, 379, 410, 429, 447, 451, 462, 463, 485, 493, 499, 512, 555, 564, 598, 619, 647, 690, 705, 731, 745, 800, 946, 952, 954, 969, 1000, 1007; ζ = 1/2: 98i, 97i, 36, 40, 43, 55, 79, 94, 94, 97, 114, 124, 132, 144, 154, 166, 167, 186, 206, 210, 213, 214, 225, 227, 234, 243, 244, 247, 247, 251, 254, 267, 268, 272, 284, 286, 287, 292, 300, 305, 307, 309, 327, 342, 368, 380, 410, 429, 447, 452, 461, 463, 485, 493, 499, 513, 556, 563, 598, 619, 647, 690, 705, 732, 745, 800, 946, 952, 954, 969, 1000, 1007."], "on_the_method": {"caveats": ["Stability: there are imaginary modes at 8 of the 8 wavevectors that were calculated.", "The following don't count as values, since they need every mode to be real. With every imaginary mode, which is 2.4% of all, taken as a real one of the same size, the sums over the zone give a mean frequency of 382 cm⁻¹, a zero-point energy of 71.0 meV per atom, and at 298 K an entropy of 20.0 and a heat capacity of 18.6 J/(K·mol of atoms)."]}}, "run_times": {"this_calculation": ["The learned potential PET-OMat, relaxation, and finite-displacement phonons in a supercell (192 atoms, 144 displacements): 97 s on 4 vCPUs (AMD EPYC).", "phonopy, phonon spectrum and thermal properties from given force constants (24 atoms): 4 s on 4 vCPUs (AMD EPYC).", "phonopy, phonon dispersion from given force constants (24 atoms): 2 s on 4 vCPUs (AMD EPYC).", "Together these used 6.9 vCPU-minutes."]}}